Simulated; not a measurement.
{"formula": "CuNiMnSe3", "space_group": "P2_1/m", "property": "band gap", "method": {"name": "HSE06, without phonons or spin–orbit coupling", "program": "dft", "known_error": "In our tests HSE06 left no gap in two magnets that are measured to have one of about 1 eV or more."}, "notes": ["The calculation keeps the crystal's symmetry, so it could miss a gap that needs orbitals or charges to order, or atoms to pair.", "The remaining notes are on the crystal's structure and ground state.", "Without a U, r²SCAN+rVV10 can turn an insulating sulfide or selenide with moments into a metal, as r²SCAN did GaV₄S₈ in our tests, though most such metals had no gap in HSE06 either.", "r²SCAN+rVV10 can give a metal moments that are too large, or that the real one lacks, and can choose the wrong order."], "structure": {"cell": {"a": 6.804, "b": 3.586, "c": 9.629, "beta": 102.07}, "sites": [["Cu", "2e", 0.0945, 0.25, 0.0827], ["Ni", "2e", 0.5561, 0.25, 0.424], ["Mn", "2e", 0.7216, 0.25, 0.7041], ["Se", "2e", 0.0771, 0.25, 0.8272], ["Se", "2e", 0.2267, 0.25, 0.4897], ["Se", "2e", 0.4533, 0.25, 0.1787]], "relaxed_in": "r²SCAN+rVV10", "starting_structure": "a calculated one from the Open Quantum Materials Database"}, "values": {"band_gap_eV": 0.0}, "ground_state": {"method": "r²SCAN+rVV10", "program": "dft", "energy_above_hull_meV_per_atom": 101, "band_gap_eV": 0.0, "magnetic_order": "ferrimagnetic"}, "notes_on_the_results": {"notes": ["Neither spin has a gap at the Fermi level in HSE06."]}, "run_times": {"this_property": ["HSE06 single point with band energies, 2 runs (12 atoms, 72 k-points, bands at 12 k-points, spin-polarised): 2.0 to 2.2 min each on 16 vCPUs (AMD EPYC).", "PBEsol+U single point, 2 runs (12 atoms, 12 k-points, spin-polarised): 6 to 8 s each on 4 vCPUs (Intel Xeon).", "PBEsol+U search for the lowest filling of the orbitals (12 atoms, 12 k-points, spin-polarised, light settings): 24 s on 4 vCPUs (Intel Xeon).", "Together these used 69 vCPU-minutes."]}}